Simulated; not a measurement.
{"formula": "LaFe4Si", "space_group": "Cmmm", "property": "Bader charges", "method": {"name": "r²SCAN, with Bader's analysis of the density", "program": "our DFT code", "known_error": "In our tests on over 100 crystals, our DFT code's and VASP's mean charges of an element differed by 0.01 e in the median, and by about 0.3 e at most, in perchlorates, where our DFT code's match a calculation with all the electrons."}, "notes": ["A Bader charge is not an oxidation state: in a salt it's usually smaller, and in an alloy it also counts how the atoms share the space.", "Our own script averages the atoms' charges, and gives any maximum of the density on a bond between two like atoms of a non-metal or metalloid to those atoms.", "Electrons between the atoms, as in an electride, count as an atom's unless the density has a maximum there.", "The remaining notes are on the crystal's structure and ground state.", "r²SCAN puts the magnetic metals Cr, Fe and Co too low in energy beside many of their compounds, so one that has been made can seem unstable, most of all where that element is among its competing phases.", "r²SCAN can give a metal moments that are too large, or that the real one lacks, and can choose the wrong order."], "structure": {"cell": {"a": 5.167, "b": 8.967, "c": 4.027}, "sites": [["La", "2a", 0, 0, 0], ["Fe", "4f", 0.25, 0.25, 0.5], ["Fe", "4i", 0, 0.3292, 0], ["Si", "2c", 0.5, 0, 0.5]], "relaxed_in": "r²SCAN", "starting_structure": "a guess, made by putting other elements into another crystal's structure, and relaxing or resizing it with learned potentials"}, "values": {"mean_charges_e": {"La": 1.36, "Fe": -0.15, "Si": -0.78}, "mean_basin_volumes_Å3": {"La": 20.0, "Fe": 13.8, "Si": 18.1}}, "ground_state": {"method": "r²SCAN", "program": "our DFT code", "energy_above_hull_meV_per_atom": 144, "magnetic_order": "antiferromagnetic"}, "run_times": {"this_property": ["Our DFT code, r²SCAN single point with Bader charges (12 atoms, 480 k-points, spin-polarised): 33 s on 16 vCPUs (AMD EPYC)."]}}